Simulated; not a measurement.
{"formula": "CsPbI3", "space_group": "Pnma", "property": "the band gap in LAK, TASK, mTASK or HLE17, semilocal stand-ins for a hybrid", "method": {"name": "a meta-GGA made for gaps, starting from the crystal as relaxed in r²SCAN+rVV10", "program": "VASP 6.6.1", "settings": {"functional": "LAK"}, "run_in": "LAK", "in_general": "Each meta-GGA is self-consistent on the ground state's structure and magnetic order, without spin–orbit coupling. Against measured gaps, our mean signed errors for s–p semiconductors and for insulators over 4.5 eV were: TASK +0.1 and −0.5 eV, mTASK +0.4 and +0.5, LAK −0.2 and −2.4, HLE17 −0.3 and −1.7, and r²SCAN −0.6 and −2.5. All were low for oxides with empty d shells, and TASK averaged −0.7 in oxides and fluorides. VASP gives the levels, and our own scripts find the band edges. Any check in GPAW calls Libxc through a wrapper of our own for LAK and HLE17, and makes some of its PAW files afresh.", "caveats": ["Two forms have this group. This is the yellow one, and the black perovskite is calculated apart."]}, "structure": {"cell": {"a": 10.448, "b": 4.789, "c": 17.746}, "sites": [["Cs", "4c", 0.0836, 0.25, 0.1715], ["Pb", "4c", 0.3396, 0.25, 0.9391], ["I", "4c", 0.1999, 0.25, 0.7862], ["I", "4c", 0.3385, 0.25, 0.5022], ["I", "4c", 0.4669, 0.25, 0.1142]], "relaxed_in": "r²SCAN+rVV10", "starting_structure": "a measured one from the Crystallography Open Database"}, "values": {"band_gap_in_LAK_in_eV": 2.98, "excess_of_the_least_direct_gap_over_the_band_gap_in_LAK_in_eV": 0.04}, "notes_on_the_results": {"notes": ["Band gap in LAK, by VASP, on the structure that r²SCAN+rVV10 gave: 2.98 eV, indirect, from a point near k = (0, 0.17, 0) to the zone-boundary point k = (0.5, 0, 0.5). The least direct gap is 3.02 eV, at a point near k = (0.4, 0, 0). Here k is in the reciprocal axes of the conventional cell.", "Band gap in r²SCAN+rVV10 itself, by our DFT code in the ground state: 2.82 eV, indirect, from a point near k = (0, 0.17, 0) to the zone-boundary point k = (0.5, 0, 0.5)."]}, "run_times": {"this_calculation": ["VASP, LAK ground state and band-edge search (20 atoms, 12 k-points): 18 min on 16 vCPUs (AMD EPYC)."]}}